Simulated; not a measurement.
{"formula": "RbNiCr2O8", "space_group": "P-3", "property": "band gap", "method": {"name": "HSE06, without phonons or spin–orbit coupling", "program": "dft", "known_error": "In our tests on 44 magnetic insulators of 3d metals, HSE06 missed the measured gap, mostly an edge of absorption, by 0.7 eV on average, and was usually too wide."}, "notes": ["The least direct gap is taken within one spin.", "HSE06's band edges were sought on its k-mesh, at points where the ground state's bands lie at or near their edges, and where its own levels pointed to a narrower gap. So a place that symmetry doesn't fix is usually taken from those bands, and is only rough.", "Coordinates of k are in the reciprocal axes of the conventional cell.", "The remaining notes are on the crystal's structure and ground state.", "r²SCAN+U can choose the wrong magnetic order, or give one to a crystal that really has none."], "caution": "The crystal's structure or ground state is in some doubt; see the notes after the results.", "values": {"band_gap_eV": 1.97, "gap_type": "indirect", "valence_top_at": "A", "conduction_bottom_at": "near k = (0.18, 0.09, 0.13)", "least_direct_gap_eV": 2.0, "least_direct_gap_at": "A", "sizes_of_the_largest_moments_within_atomic_spheres_μB": {"Ni": 0.92}}, "structure": {"cell": {"a": 5.053, "c": 7.911}, "sites": [["Rb", "1a", 0, 0, 0], ["Ni", "1b", 0, 0, 0.5], ["Cr", "2d", "1/3", "2/3", 0.2921], ["O", "2d", "1/3", "2/3", 0.0892], ["O", "6g", 0.0515, 0.3299, 0.3549]], "relaxed_in": "r²SCAN+U (U = 2.4 eV on Ni and 1 eV on Cr)", "starting_structure": "a calculated one from the Alexandria database"}, "ground_state": {"method": "r²SCAN+U", "program": "dft", "energy_above_hull_meV_per_atom": 72, "band_gap_eV": 0.69, "magnetic_order": "ferromagnetic", "kind_of_order_is_decided_in_this_method": false}, "notes_on_the_results": {"notes": ["Both edges belong to the majority spin.", "The remaining notes are on the crystal's structure and ground state.", "The magnetic order is undecided, since the lowest states are too close to rank with confidence.", "A distortion to a lower symmetry strains the crystal by up to 2.4% and shifts atoms by up to 0.09 Å, which is averaged out in the structure that is given."]}, "run_times": {"this_property": ["HSE06 single point with band energies (12 atoms, 48 k-points, bands at 6 k-points, spin-polarised): 39 s on 16 vCPUs (AMD EPYC)."]}}